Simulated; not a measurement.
{"material": "amorphous SiO₂/largely crystalline HfO₂ with an oxide layer of 50% Pm and 50% Zr, at 3.6×10¹⁴ cations/cm²", "family": "thinner and thicker dipole layers between amorphous silica and largely crystalline hafnia", "design": {"dopant": "Pm", "codopant": "Zr", "share": 50, "cations": 4}, "added_cations_1e14_per_cm2": {"Pm": 1.81, "Zr": 1.81}, "method": "Learned potentials made this structure. NEP89 quenched the two films, and PET-MAD relaxed them, and then, with every mass set to 25 u, melted the middle of the stack at 5000 K, held it at 3200 K for 4.5 ps, cooled it to 1400 K in 9 ps and then to 100 K, and relaxed it. r²SCAN in our DFT code at 500 eV (PAW, Γ point, dipole correction) then relaxed it for up to 12 steps, towards 0.12 eV/Å. Atoms tagged 0 stayed where the potentials put them, and those tagged 2 moved as one body. The undoped stacks' and crystalline oxides' values were calculated beforehand in our DFT code, with the same PAW files. A threshold shift is the vacuum step of a blank, which is the same stack with a layer of HfO₂, less this stack's. The learned potential is poor for open 4f shells, so it melted La in place of Pm, and only the DFT relaxation tells the two apart. There Pm is trivalent, with its 4f electrons held in the core, so their levels are left out of the gap. The blank's layer has as many cations as this one. What HSE06 adds to the blank is taken from a blank with eight. No cell was tested for whether bonds still join the silica to the hafnia.", "check_against_measurements": "At this dose the method failed its check. With La, Al and Y, mean shifts from the blank were 0.165 V off, where predicting no shift gives 0.166, though the three came out in the measured order. From the stack with no layer, which wasn't the check's zero, they were 0.05 V off. The measured values were interpolated or scaled from other doses, and the other elements and quantities are unchecked at this one. No measured shift was compared for Pm. No measured shift was compared for Zr.", "limits": "There is no silicon channel, gate metal or fixed charge, and the layer was put at the interface by hand. The potentials have no explicit long-range electrostatics. PET-MAD's energies favour large dipoles more than r²SCAN's do, so it probably exaggerates differences between layers. The slab's free faces can set its gap. The melt's height is fixed by an assumed volume for each oxide, which the added thickness mostly repeats.", "note": "This is one small glass. Its step scatters from glass to glass by 0.6 to 1.2 V, depending on the layer, so only the mean of many is a prediction. A state's shares are as our DFT code divides it among the atoms, and another division would give other shares.", "caution": "Some of these results are doubtful; see the notes after them.", "zero_of_the_shifts": "The blank only adds HfO₂ to HfO₂, which should shift nothing, yet its vacuum step lies 0.21 ± 0.05 V from that of the stack with no layer, for an unknown cause. So the zero of these shifts is unsure by about that much, and those from the blank were mostly more negative than the measured ones.", "threshold_shift_of_all_cells_V": {"mean": -0.258, "standard_error": 0.069, "cells": 127, "mean_from_the_stack_with_no_layer": -0.045}, "r2SCAN": {"vacuum_step_hafnia_less_silica_eV": -2.044, "slab_gap_eV": 4.082, "highest_filled_state_shares": {"Si": 0.0, "O": 0.94, "Hf": 0.02, "Pm": 0.01, "Zr": 0.03}, "lowest_empty_state_shares": {"Si": 0.0, "O": 0.44, "Hf": 0.53, "Pm": 0.02, "Zr": 0.0}, "threshold_shift_V": 0.181, "largest_force_left_eV_per_angstrom": 0.093, "dopants": {"Pm": {"effective_coordination_number": 5.21, "oxygen_bond_angstrom": 2.407, "share_of_its_oxygens_on_Si": 0.17, "share_of_its_oxygens_on_Hf": 0.83}, "Zr": {"effective_coordination_number": 4.31, "oxygen_bond_angstrom": 2.032, "share_of_its_oxygens_on_Si": 0.1, "share_of_its_oxygens_on_Hf": 0.8}}, "Si_O_Si_bridges": 42, "oxygens_on_one_Si": 12, "O_O_bonds": 0}, "structure_from_the_learned_potentials": {"cell_angstrom": [10.5, 10.5, 28.0], "elements": "Si O Si O O O O O O Si O O O O Si Si O Si O Si O O O O Si O Si Si O O Si O O Si Si Si O O O Si O Si O O O Si Si Si Si O O O O O O O O O O O Si Si O O Si O O Si O O O O Hf O O O O O O O O O O O Hf Hf Hf O Hf O O O O O Hf Hf O O Hf O Hf O O O Hf O O O O Hf Hf O O Hf O O O O Hf Hf O O Hf Hf O O Hf O O Hf O O O Hf Hf O O O Hf O Hf O Hf O O O Pm Pm O O O Zr O Zr O", "tags": "11101010110010101110000110000110000010011010110111100110111000100001110011112122211211121222111221212222121122212221211121121112211112211221222211111111111", "positions_angstrom": [[6.615, 9.019, 11.015], [10.417, 1.062, 10.322], [2.535, 2.206, 11.899], [9.895, 1.526, 6.214], [5.865, 5.094, 11.671], [2.95, 8.216, 5.491], [3.582, 1.022, 12.281], [3.954, 6.67, 8.916], [8.244, 5.275, 12.617], [8.616, 4.736, 14.112], [7.539, 0.433, 5.445], [5.524, 9.154, 5.416], [2.678, 8.591, 9.905], [8.316, 4.594, 7.857], [0.041, 0.781, 11.925], [4.426, 3.384, 8.739], [7.194, 7.615, 11.672], [7.252, 4.472, 9.054], [1.067, 1.892, 12.525], [0.412, 2.685, 6.756], [1.203, 8.597, 7.403], [1.874, 0.763, 8.381], [1.94, 2.366, 6.34], [7.6, 5.817, 9.926], [1.108, 8.583, 12.94], [10.326, 4.081, 6.191], [7.068, 9.426, 5.886], [8.041, 10.284, 8.486], [0.317, 2.795, 8.385], [5.307, 8.643, 10.133], [3.307, 3.588, 14.257], [9.375, 7.399, 7.437], [2.1, 6.208, 6.986], [9.219, 7.242, 5.819], [4.06, 9.236, 6.146], [2.875, 1.327, 7.191], [2.998, 3.572, 12.674], [3.12, 4.274, 8.411], [8.546, 5.795, 5.494], [7.229, 5.992, 11.505], [9.162, 0.824, 12.726], [1.636, 7.568, 6.213], [0.829, 9.868, 12.03], [5.764, 4.244, 8.386], [7.24, 3.331, 10.247], [5.923, 3.497, 11.241], [8.265, 1.59, 6.322], [4.093, 8.257, 9.161], [1.471, 7.569, 10.32], [4.636, 3.076, 10.326], [7.626, 9.861, 10.009], [0.289, 7.352, 5.286], [3.415, 0.221, 6.147], [1.487, 7.373, 11.928], [6.25, 9.967, 12.278], [9.588, 9.929, 8.15], [7.263, 4.691, 15.066], [5.958, 2.583, 12.534], [9.386, 3.335, 14.599], [7.849, 1.303, 7.901], [10.303, 8.498, 8.2], [2.657, 5.803, 8.46], [1.584, 6.1, 9.629], [7.112, 9.356, 7.518], [8.732, 4.411, 6.313], [4.313, 8.902, 7.697], [8.168, 8.371, 5.285], [1.04, 1.746, 9.38], [2.171, 2.419, 10.33], [0.064, 8.145, 9.757], [4.19, 2.051, 7.837], [7.878, 3.098, 5.82], [2.332, 2.066, 18.532], [5.561, 7.011, 16.493], [0.815, 6.109, 19.128], [1.017, 6.394, 16.337], [0.704, 4.309, 22.714], [8.022, 7.26, 15.867], [4.206, 4.309, 22.714], [0.705, 9.558, 22.715], [9.457, 1.9, 20.705], [3.821, 3.368, 18.786], [4.463, 4.646, 14.7], [7.706, 9.557, 22.714], [8.96, 1.192, 14.667], [5.848, 3.154, 15.447], [7.036, 5.761, 16.991], [4.207, 9.558, 22.714], [0.33, 4.472, 16.071], [5.956, 9.875, 20.895], [5.954, 1.902, 20.705], [9.457, 9.874, 20.894], [6.938, 1.677, 14.635], [0.636, 3.153, 17.787], [5.284, 0.843, 13.314], [2.455, 8.407, 22.285], [4.202, 7.117, 22.652], [7.729, 3.199, 18.798], [9.457, 3.158, 22.287], [4.205, 0.692, 19.04], [4.206, 5.742, 21.184], [7.708, 4.308, 22.715], [7.708, 7.116, 22.655], [4.207, 1.868, 22.661], [9.473, 6.459, 18.663], [2.456, 4.627, 20.896], [0.465, 0.882, 14.895], [0.712, 9.124, 16.422], [9.457, 4.622, 20.892], [5.956, 3.157, 22.288], [9.457, 8.407, 22.286], [8.018, 0.518, 19.061], [0.706, 7.116, 22.658], [4.208, 0.496, 21.189], [2.45, 7.153, 20.701], [7.538, 6.052, 18.975], [0.707, 1.867, 22.66], [2.803, 1.016, 16.866], [5.717, 2.739, 18.727], [10.004, 7.61, 15.572], [2.458, 1.905, 20.706], [8.332, 9.765, 15.34], [9.348, 2.165, 18.609], [2.456, 3.159, 22.289], [0.769, 0.689, 19.068], [3.333, 8.842, 17.062], [4.672, 10.416, 17.181], [5.957, 4.625, 20.896], [5.957, 7.151, 20.703], [8.345, 9.914, 17.428], [9.17, 5.155, 17.166], [4.988, 10.162, 15.101], [9.057, 1.256, 16.846], [7.707, 0.492, 21.187], [0.706, 5.744, 21.185], [9.822, 5.7, 14.636], [5.258, 7.635, 13.99], [7.706, 1.866, 22.657], [0.708, 0.495, 21.188], [9.505, 8.278, 17.924], [7.708, 5.742, 21.185], [9.459, 7.15, 20.703], [5.956, 8.408, 22.284], [2.457, 9.879, 20.897], [4.128, 2.218, 14.682], [5.694, 1.727, 17.017], [3.604, 6.86, 15.186], [1.674, 8.488, 18.553], [1.998, 3.933, 15.136], [5.816, 4.215, 17.206], [2.311, 8.812, 14.031], [1.909, 10.321, 15.448], [10.278, 8.247, 13.775], [6.442, 8.489, 15.21], [6.438, 9.404, 17.273]]}, "structure_after_r2SCAN": {"cell_angstrom": [10.5, 10.5, 28.0], "elements": "Si O Si O O O O O O Si O O O O Si Si O Si O Si O O O O Si O Si Si O O Si O O Si Si Si O O O Si O Si O O O Si Si Si Si O O O O O O O O O O O Si Si O O Si O O Si O O O O Hf O O O O O O O O O O O Hf Hf Hf O Hf O O O O O Hf Hf O O Hf O Hf O O O Hf O O O O Hf Hf O O Hf O O O O Hf Hf O O Hf Hf O O Hf O O Hf O O O Hf Hf O O O Hf O Hf O Hf O O O Pm Pm O O O Zr O Zr O", "tags": "11101010110010101110000110000110000010011010110111100110111000100001110011112122211211121222111221212222121122212221211121121112211112211221222211111111111", "positions_angstrom": [[6.529, 9.163, 11.011], [10.376, 1.069, 10.284], [2.405, 2.349, 11.88], [9.895, 1.526, 6.214], [5.735, 5.275, 11.567], [2.95, 8.216, 5.491], [3.451, 1.182, 12.308], [3.954, 6.67, 8.916], [8.112, 5.406, 12.511], [8.468, 4.935, 14.016], [7.539, 0.433, 5.445], [5.524, 9.154, 5.416], [2.642, 8.578, 9.902], [8.316, 4.594, 7.857], [-0.041, 0.871, 11.896], [4.426, 3.384, 8.739], [7.101, 7.758, 11.659], [7.234, 4.548, 9.044], [0.93, 2.036, 12.48], [0.412, 2.685, 6.756], [1.203, 8.597, 7.403], [1.874, 0.763, 8.381], [1.94, 2.366, 6.34], [7.507, 5.957, 9.841], [1.017, 8.674, 12.921], [10.326, 4.081, 6.191], [7.068, 9.426, 5.886], [8.041, 10.284, 8.486], [0.317, 2.795, 8.385], [5.237, 8.745, 10.135], [3.121, 3.831, 14.168], [9.375, 7.399, 7.437], [2.1, 6.208, 6.986], [9.219, 7.242, 5.819], [4.06, 9.236, 6.146], [2.875, 1.327, 7.191], [2.826, 3.76, 12.583], [3.12, 4.274, 8.411], [8.546, 5.795, 5.494], [7.114, 6.152, 11.413], [9.06, 0.925, 12.667], [1.636, 7.568, 6.213], [0.813, 10.0, 12.058], [5.764, 4.244, 8.386], [7.216, 3.485, 10.312], [5.852, 3.662, 11.236], [8.265, 1.59, 6.322], [4.062, 8.265, 9.159], [1.436, 7.563, 10.323], [4.621, 3.103, 10.328], [7.583, 9.94, 10.012], [0.289, 7.352, 5.286], [3.415, 0.221, 6.147], [1.388, 7.442, 11.938], [6.143, 10.154, 12.247], [9.588, 9.929, 8.15], [7.125, 4.925, 14.983], [5.824, 2.843, 12.599], [9.238, 3.548, 14.507], [7.849, 1.303, 7.901], [10.303, 8.498, 8.2], [2.657, 5.803, 8.46], [1.583, 6.096, 9.638], [7.112, 9.356, 7.518], [8.732, 4.411, 6.313], [4.313, 8.902, 7.697], [8.168, 8.371, 5.285], [1.022, 1.74, 9.365], [2.126, 2.465, 10.298], [0.034, 8.138, 9.756], [4.19, 2.051, 7.837], [7.878, 3.098, 5.82], [2.112, 2.42, 18.386], [5.395, 7.272, 16.479], [0.614, 6.666, 19.017], [0.986, 6.607, 16.063], [0.476, 4.801, 22.611], [7.845, 7.512, 15.786], [3.978, 4.801, 22.612], [0.477, 10.05, 22.612], [9.229, 2.392, 20.602], [3.566, 3.759, 18.592], [4.206, 4.957, 14.606], [7.477, 10.049, 22.611], [8.818, 1.415, 14.576], [5.684, 3.418, 15.307], [6.889, 6.005, 16.919], [3.979, 10.05, 22.612], [0.192, 4.757, 15.946], [5.728, 10.367, 20.792], [5.726, 2.394, 20.602], [9.229, 10.366, 20.791], [6.788, 1.871, 14.609], [0.41, 3.498, 17.719], [5.162, 1.029, 13.29], [2.227, 8.899, 22.182], [3.974, 7.61, 22.549], [7.484, 3.656, 18.572], [9.228, 3.65, 22.184], [4.016, 1.144, 18.951], [3.978, 6.235, 21.082], [7.48, 4.8, 22.612], [7.48, 7.608, 22.552], [3.979, 2.36, 22.559], [9.25, 6.92, 18.594], [2.227, 5.119, 20.793], [0.31, 1.043, 14.845], [0.6, 9.318, 16.342], [9.229, 5.114, 20.789], [5.728, 3.649, 22.185], [9.229, 8.899, 22.183], [7.777, 0.976, 18.97], [0.478, 7.608, 22.556], [3.979, 0.988, 21.086], [2.222, 7.645, 20.598], [7.327, 6.438, 18.893], [0.479, 2.359, 22.558], [2.59, 1.298, 16.771], [5.444, 3.103, 18.572], [9.862, 7.834, 15.498], [2.23, 2.397, 20.604], [8.172, 10.03, 15.311], [9.075, 2.593, 18.481], [2.228, 3.651, 22.186], [0.604, 0.993, 18.97], [3.149, 9.158, 17.108], [4.476, 10.725, 17.13], [5.729, 5.117, 20.794], [5.729, 7.643, 20.6], [8.118, 10.302, 17.357], [9.084, 5.61, 17.093], [4.761, 10.428, 15.07], [8.875, 1.605, 16.752], [7.479, 0.985, 21.084], [0.477, 6.236, 21.082], [9.63, 5.934, 14.548], [5.066, 7.91, 13.984], [7.478, 2.358, 22.554], [0.479, 0.987, 21.085], [9.313, 8.734, 17.875], [7.48, 6.234, 21.082], [9.231, 7.642, 20.6], [5.728, 8.9, 22.182], [2.229, 10.371, 20.795], [3.978, 2.49, 14.606], [5.506, 2.032, 16.915], [3.456, 7.093, 15.246], [1.415, 9.014, 18.515], [1.793, 4.048, 15.049], [5.565, 4.53, 17.037], [2.183, 8.874, 14.055], [1.793, 10.518, 15.351], [10.131, 8.43, 13.702], [6.254, 8.725, 15.196], [6.236, 9.719, 17.231]]}, "notes_on_the_results": {"known_limit": "Where our DFT code holds a lanthanide's 4f shell in the core, it uses pslibrary's PAW files with an added f projector. That projector was set by agreement with VASP, so a repeat in VASP isn't wholly independent. "}, "run_times": ["melt and quench of 2 cells with the learned potential PET-MAD, 64 runs (155 atoms): 2,363 to 4,359 s each on 4 vCPUs (AMD EPYC, Intel Xeon).", "r²SCAN relaxation in our DFT code, 127 runs (155 atoms): 109 to 729 s each on 16 vCPUs (AMD EPYC, Intel Xeon).", "HSE06 single point in our DFT code, 4 runs (155 atoms): 402 to 594 s each on 16 vCPUs (AMD EPYC)."]}